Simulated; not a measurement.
{"formula": "Rb4Mn3SnCl12", "space_group": "Im-3m", "property": "magnetic ground state among collinear orders", "method": {"name": "r²SCAN+U+rVV10 (U = 1.7 eV on Mn)", "program": "dft", "known_error": "On oxides and halides with a U in our tests, it told rightly whether a magnet has a net moment or is an antiferromagnet in 158 of 184, missed measured ordered moments by 0.3 μB on average, and gave an order to 10 of 11 that really have none. Its competing phases and elements may have used any of our builds. Put on one zero, their energies agreed within 0.13 meV per atom in nine of ten, but about one magnetic run in fifty ended in another state."}, "notes": ["The moments are spins alone, and a site's is that within a sphere whose radius is about 0.4 of its atom's shortest bond.", "The values with spin–orbit coupling rest on a further run, with no atom moved and the spins started along c. All the others leave it out.", "In our tests on five chlorides and bromides, the gap in r²SCAN with a U was up to 1.5 eV too narrow.", "With spin–orbit coupling a gap in r²SCAN+U+rVV10 is usually too narrow, so it needn't be nearer the real one than the gap without."], "caution": "Some of these results are doubtful; see the notes after them.", "values": {"magnetic_order": "antiferromagnetic", "kind_of_order_is_decided_in_this_method": true, "net_moment_μB_per_formula_unit": 0.0, "site_moments_μB": {"Mn": [4.41, -4.41]}, "with_spin_orbit": {"sizes_of_spin_moments_μB": {"Mn": 4.41}}, "without_it_on_the_same_k_points": {"sizes_of_spin_moments_μB": {"Mn": 4.41}}, "list_of_orders": [{"order": "the ground state's order (spins opposed in all of the Mn–Mn pairs at 5.15 Å)", "energy_meV_per_magnetic_atom": -22}, {"order": "spins opposed in 2/3 of the Mn–Mn pairs at 5.15 Å", "energy_meV_per_magnetic_atom": -14.1}, {"order": "spins opposed in 1/3 of the Mn–Mn pairs at 5.15 Å", "energy_meV_per_magnetic_atom": -7.3}, {"order": "parallel spins", "energy_meV_per_magnetic_atom": 0}]}, "structure": {"cell": {"a": 10.307}, "sites": [["Rb", "8c", 0.25, 0.25, 0.25], ["Mn", "6b", 0, 0.5, 0.5], ["Sn", "2a", 0, 0, 0], ["Cl", "12d", 0.25, 0, 0.5], ["Cl", "12e", 0.2634, 0, 0]], "relaxed_in": "r²SCAN+U+rVV10 (U = 1.7 eV on Mn)", "starting_structure": "a calculated one from the Alexandria database"}, "ground_state": {"method": "r²SCAN+U+rVV10", "program": "dft", "energy_above_hull_meV_per_atom": 28}, "notes_on_the_results": {"notes": ["By their coarse meshes of k-points, the list's energies can be several meV off.", "Spins are opposed in all of the Mn–Mn pairs at 5.15 Å and in none at 7.29 Å. The spins form alternating (111) layers, 3.0 Å apart. The pairs that Cl bridges at over 140° are Mn–Cl–Mn at 5.15 Å (180°), all opposed.", "This is the lowest state found from four collinear starts. The list's distances and energies, per Mn, are from rougher runs with fewer k-points, on the structure relaxed from parallel spins. With the full k-points, and relaxed only where that promised a gain, this state lies 22 meV per Mn below parallel spins. Relaxing this order promised next to no gain, so its structure is the one to which the parallel start relaxed.", "The ground state's band edges weren't searched for again with spin–orbit coupling, so its gap with that may be too wide."]}}